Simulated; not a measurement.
{"formula": "RbSrNbO4", "space_group": "P2_1/m", "property": "orbital make-up of the electronic states", "method": {"name": "r²SCAN, with Löwdin's projections of the states", "program": "our DFT code", "known_error": "In our tests on 61 crystals, our DFT code and VASP agreed within 0.05 eV on a centre and 1 point on a share nine times in ten, but another choice of orbitals often changes a share by 10 to 60% of itself, and typically moves a centre by 0.1 eV, or by 0.3 for an early metal's d and 0.7 for a metal's p."}, "notes": ["Our DFT code projects the states on free atoms' orbitals, made orthogonal by Löwdin's method, and our own script averages over energy, so counts and shares are approximate.", "A shell's centre is the mean energy of the middle 80% of its filled states, over all its element's atoms, and its marks are the means around their 10% and 90% points. Its count includes its share of the bonds, so a formally empty shell has one too.", "What a shell has below the lowest energy that is counted, as in the 2s bands of N, O and F, is left out, so its count can be short.", "Energies are from the valence-band top, and states are counted down to −12 eV, or −17 for Rb 4p. A shell may have gaps between its marks, so its centre is a mean and needn't be a level. Weight in a distant band can pull a mark far out, and the centre too.", "The shares of the highest filled and the lowest empty state are means over any states that are degenerate with them. Those within 0.3 eV can differ, since a flatter band nearby can outweigh that state.", "The empty d shell of Sr is projected on for the shares, and not for the counts.", "The d shell of Sr is wide enough to take in part of the neighbours' states, so its weight in the filled states can be too high.", "These states are calculated without spin–orbit coupling, which would split Rb 4p.", "The remaining notes are on the crystal's structure and ground state.", "In a wide-gap oxide of Ti, V, Nb, Ta, Mo or W, the gap in r²SCAN is typically 0 to 15% below the measured edge of absorption, by our tests."], "caution": "Some of these results are doubtful; see the notes after them.", "structure": {"cell": {"a": 6.396, "b": 6.307, "c": 7.616, "beta": 105.61}, "sites": [["Rb", "2e", 0.2042, 0.25, 0.4265], ["Sr", "2e", 0.3038, 0.25, 0.9465], ["Nb", "2e", 0.7713, 0.25, 0.8371], ["O", "2e", 0.9622, 0.25, 0.064], ["O", "2e", 0.9514, 0.25, 0.6834], ["O", "4f", 0.4206, 0.5229, 0.1837]], "relaxed_in": "r²SCAN", "starting_structure": "a calculated one from the Alexandria database"}, "values": {"filled_shells": {"Rb 4p": {"electrons_per_atom": 6.0, "centre_eV": -8.78, "lower_mark_eV": -8.8, "upper_mark_eV": -8.7}, "Nb 4d": {"electrons_per_atom": 2.7, "centre_eV": -2.34, "lower_mark_eV": -2.7, "upper_mark_eV": -2.0}, "O 2p": {"electrons_per_atom": 5.0, "centre_eV": -1.18, "lower_mark_eV": -2.5, "upper_mark_eV": -0.3}}, "shares_within_0.3_eV_of_the_valence_band_top_percent": {"O 2p": 97, "Sr 4d": 1, "the rest": 3}, "shares_within_0.3_eV_of_the_conduction_band_bottom_percent": {"Nb 4d": 7, "O 2p": 4, "Sr 4d": 2, "the rest": 87}, "shares_of_the_highest_filled_state_percent": {"O 2p": 97, "the rest": 2}, "shares_of_the_lowest_empty_state_percent": {"Nb 4d": 5, "O 2p": 3, "Sr 4d": 2, "the rest": 91}}, "ground_state": {"method": "r²SCAN", "program": "our DFT code", "energy_above_hull_meV_per_atom": 88, "magnetic_order": "none"}, "notes_on_the_results": {"notes": ["The highest energy at which Rb 4p holds most of the states is −8.66 eV, and the next band begins 5.75 eV above that.", "The rest of the states lies in shells that aren't named, such as most elements' outer s, or in no orbital, as between the atoms. At the conduction-band bottom it is so large that the named shells are a poor description. Most metals' empty p shells aren't projected on, so their neighbours' counts and shares take in part of that weight."]}, "run_times": {"this_property": ["Our DFT code, r²SCAN single point with density of states, 2 runs (14 atoms, 4×4×4 k-mesh, 648-point k-mesh for the density of states): 40 to 54 s each on 16 vCPUs (Intel Xeon).", "Of these, the runs added for the analysis of the shells (methods run: r²SCAN) used 14 vCPU-minutes.", "Of these, the runs added for the analysis of the band edges (methods run: r²SCAN) used 11 vCPU-minutes.", "A calculation may also rest on runs that weren't added for it."]}}